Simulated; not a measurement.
{"formula": "FeCl2", "space_group": "R-3m", "property": "relaxed structure and ground state", "method": {"name": "HSEsol", "program": "dft", "in_general": "The crystal is relaxed with density functional theory in a plane-wave PAW code, using HSEsol, a hybrid of PBEsol with a quarter of exact exchange at short range, with spin. DFT starts from a learned potential's guess (PET-MAD or PET-OMat) where that lies near the starting structure, and from the starting structure too where the guess goes far. A few collinear magnetic orders are tried wherever a moment survives, and the relaxation keeps the starting symmetry unless such an order lowers it. All this is at 0 K, for perfectly ordered crystals, without zero-point energy, spin–orbit coupling, a Hubbard U or long-range dispersion forces. Here r²SCAN relaxes each crystal first and searches its magnetic orders. HSEsol then relaxes it again on a coarser k-mesh, and its energy is corrected to the usual mesh by the change that r²SCAN shows between the two. In HSE06, where we tested it, that leaves an error of about 2 meV per atom in an insulator, and up to 20 in a metal. Where both functionals give a crystal no moments and a gap of over 0.15 eV, and r²SCAN shows that the coarser mesh displaces its structure, that is corrected in the same way.", "caveats": ["HSEsol keeps HSE06's screening length, which HSE06's authors chose partly by its agreement with 13 solids' measured band gaps, and this crystal may have been among them."]}, "values": {"volume_Å3_per_atom": 22.82, "density_g_per_cm3": 3.07, "formation_energy_eV_per_atom": -1.289, "band_gap_eV": 3.35, "least_direct_gap_eV": 3.35, "magnetic_order": "antiferromagnetic", "net_spin_moment_μB_per_formula_unit": 0.0, "largest_atomic_spin_moment_μB": 3.59}, "structure": {"cell": {"a": 3.556, "c": 18.757}, "sites": [["Fe", "3a", 0, 0, 0], ["Cl", "6c", 0, 0, 0.261]], "relaxed_in": "HSEsol", "starting_structure": "a calculated one from the Materials Project", "before_relaxation": {"space_group": "R-3m", "cell": {"a": 3.526, "c": 18.275}, "sites": [["Fe", "3a", 0, 0, 0], ["Cl", "6c", 0, 0, 0.2579]]}}, "notes_on_the_results": {"notes": ["Relaxed FeCl₂: space group R-3m, 3 atoms in the primitive cell, 22.82 Å³ per atom, 3.07 g/cm³", "Neighbours: Fe has 6 Cl at 2.46 Å [FeCl₆ octahedron]. Cl has 3 Fe at 2.46 Å. The shortest Fe–Fe distance is 3.56 Å.", "The strongest bonds, judged by their lengths, form layers, and the shortest contact between those is Cl–Cl at 4.09 Å.", "Formation energy: −1.289 eV per atom, from ferromagnetic bcc Fe (space group Im-3m) and Cl₂ molecules.", "Magnetism: undecided, since the states that were compared may fill their orbitals differently. The results here are for the one that ends lowest, which is antiferromagnetic, with no net moment. That doubt is from r²SCAN's search. Spins are opposed in 2/3 of the Fe–Fe pairs at 3.56 Å. The spins form (110) layers 1.8 Å apart, two up and two down. The moments within atomic spheres, whose radii are about 0.4 of each atom's shortest bond and so grow with it, are Fe ±3.59, Cl ±0.03 μB. r²SCAN searched the magnetic orders from 13 collinear starts, and its best with opposed spins was then relaxed in HSEsol, as were parallel spins. In HSEsol it lies 3.8 meV per Fe below them.", "This order strains the crystal by up to 1.3% and shifts atoms by up to 0.02 Å, which is averaged out in the structure above. Before that averaging, Fe has 6 Cl (4 at 2.45 and 2 at 2.48 Å).", "r²SCAN had relaxed the crystal to 22.38 Å³ per atom.", "Band gap (HSEsol): 3.35 eV, direct. That is in the zone of the magnetic cell, which is 4 times as large as the crystal's primitive cell and folds its bands. On this structure r²SCAN's gap is 0.81 eV, and direct."]}, "run_times": {"this_calculation": ["r²SCAN single point, 18 runs: from 1 s (3 atoms, 256 k-points, light settings) to 89 s (6 atoms, 128 k-points, spin-polarised, light settings) on 4 vCPUs, summing to 7.5 min.", "r²SCAN single point, 3 runs (spin-polarised): from 9 s (12 atoms, 64 k-points, light settings) to 29 s (12 atoms, 144 k-points) on 16 vCPUs, summing to 58 s.", "r²SCAN relaxation, 2 runs (3 atoms, 578 k-points, spin-polarised): 44 s (2 steps) and 71 s (12 steps) on 4 vCPUs.", "r²SCAN relaxation, 4 runs (spin-polarised): from 19 s (3 atoms, 4,000 k-points, 3 steps) to 94 s (12 atoms, 72 k-points, 15 steps) on 16 vCPUs, summing to 3.2 min.", "HSEsol single point, 5 runs (spin-polarised): from 79 s (3 atoms, 256 k-points) to 11 min (12 atoms, 64 k-points) on 16 vCPUs, summing to 24 min.", "PBEsol+U single point, 4 runs (spin-polarised): from 1 s (3 atoms, 32 k-points) to 4 s (12 atoms, 8 k-points) on 4 vCPUs (AMD EPYC), summing to 10 s.", "PBEsol+U search for the lowest filling of the orbitals, 2 runs (spin-polarised, light settings): 12 s (12 atoms, 8 k-points) and 12 s (3 atoms, 32 k-points) on 4 vCPUs.", "HSEsol relaxation, 2 runs (spin-polarised, 9 steps): 8.6 min (3 atoms, 256 k-points) and 66 min (12 atoms, 64 k-points) on 16 vCPUs.", "r²SCAN single point with band energies, 2 runs (12 atoms, 144 k-points, spin-polarised): 48 s (bands at 5 k-points) and 89 s (bands at 162 k-points) on 16 vCPUs (Intel Xeon).", "Together these used 29 vCPU-hours."]}}